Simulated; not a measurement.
{"formula": "AgSbF6", "space_group": "P-31c", "property": "orbital make-up of the electronic states", "method": {"name": "r²SCAN, with Löwdin's projections of the states", "program": "our DFT code", "known_error": "In our tests on 61 crystals, our DFT code and VASP agreed within 0.05 eV on a centre and 1 point on a share nine times in ten, but another choice of orbitals often changes a share by 10 to 60% of itself, and typically moves a centre by 0.1 eV, or by 0.3 for an early metal's d and 0.7 for a metal's p."}, "notes": ["Our DFT code projects the states on free atoms' orbitals, made orthogonal by Löwdin's method, and our own script averages over energy, so counts and shares are approximate.", "A shell's centre is the mean energy of the middle 80% of its filled states, over all its element's atoms, and its marks are the means around their 10% and 90% points. Its count includes its share of the bonds, so a formally empty shell has one too.", "What a shell has below the lowest energy that is counted, as in the 2s bands of N, O and F, is left out, so its count can be short.", "Energies are from the valence-band top, and states are counted down to −12 eV, or −17 for Sb 5s. A shell may have gaps between its marks, so its centre is a mean and needn't be a level. Weight in a distant band can pull a mark far out, and the centre too.", "The shares of the highest filled and the lowest empty state are means over any states that are degenerate with them. Those within 0.3 eV can differ, since a flatter band nearby can outweigh that state.", "These states are calculated without spin–orbit coupling, which would split Sb 5p.", "The remaining notes are on the crystal's structure and ground state.", "r²SCAN puts Cu's and Ag's filled d levels too high, so such a compound's gap is typically 1 to 2 eV too narrow, and can close."], "caution": "Some of these results are doubtful; see the notes after them.", "structure": {"cell": {"a": 5.267, "c": 10.605}, "sites": [["Ag", "2c", "1/3", "2/3", 0.25], ["Sb", "2b", 0, 0, 0], ["F", "12i", -0.0073, 0.2892, 0.1044]], "relaxed_in": "r²SCAN", "starting_structure": "a calculated one from the Alexandria database"}, "values": {"filled_shells": {"Ag 4d": {"electrons_per_atom": 9.9, "centre_eV": -0.46, "lower_mark_eV": -1.5, "upper_mark_eV": -0.1}, "Sb 5s": {"electrons_per_atom": 0.6, "centre_eV": -9.49, "lower_mark_eV": -9.5, "upper_mark_eV": -8.9}, "Sb 5p": {"electrons_per_atom": 0.8, "centre_eV": -6.36, "lower_mark_eV": -6.5, "upper_mark_eV": -4.8}, "F 2p": {"electrons_per_atom": 5.6, "centre_eV": -4.28, "lower_mark_eV": -6.6, "upper_mark_eV": -3.2}}, "shares_within_0.3_eV_of_the_valence_band_top_percent": {"Ag 4d": 88, "F 2p": 10, "the rest": 1}, "shares_within_0.3_eV_of_the_conduction_band_bottom_percent": {"Sb 5s": 30, "F 2p": 19, "the rest": 50}, "shares_of_the_highest_filled_state_percent": {"Ag 4d": 87, "F 2p": 12, "the rest": 1}, "shares_of_the_lowest_empty_state_percent": {"Sb 5s": 29, "F 2p": 17, "the rest": 54}}, "ground_state": {"method": "r²SCAN", "program": "our DFT code", "energy_above_hull_meV_per_atom": 0, "magnetic_order": "none"}, "notes_on_the_results": {"notes": ["The rest of the states lies in shells that aren't named, such as most elements' outer s, or in no orbital, as between the atoms. At the conduction-band bottom it is so large that the named shells are a poor description. Most metals' empty p shells aren't projected on, so their neighbours' counts and shares take in part of that weight."]}, "run_times": {"this_property": ["Our DFT code, r²SCAN single point with density of states (16 atoms, 108 k-points, 864-point k-mesh for the density of states): 13 s on 16 vCPUs (AMD EPYC)."]}}